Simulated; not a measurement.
{"formula": "FrSbF6", "space_group": "R-3", "property": "refractive index and optical absorption", "method": {"name": "r²SCAN with spin–orbit coupling, by independent particles, with the shift that would give HSE06's gap without the coupling, and without excitons, local fields or phonons", "program": "dft", "known_error": "In our tests it missed 15 measured gaps of compounds of Tl, Pb or Bi by 0.4 eV on average, mostly too low, and eight refractive indices were 4% too high."}, "notes": ["Each transition is smeared by 0.1 eV, which limits how well an onset is placed.", "The onsets rest on HSE06's gap, which is too narrow in such halides, and leave out excitons, which lower a real edge and so take back part of that error. In our tests on five, that gap lay from 1.5 eV under the measured edge of absorption to 0.3 above it.", "The remaining notes are on the crystal's structure and ground state.", "Nearly all the compounds of Fr from which the hull is built are copies of like elements' compounds, so a missing competing phase is likelier than usual.", "The gap of a halide in r²SCAN is typically 25 to 35% too narrow, by our tests.", "With spin–orbit coupling a gap in r²SCAN is usually too narrow, so it needn't be nearer the real one than the gap without."], "structure": {"cell": {"a": 7.986, "c": 8.267}, "sites": [["Fr", "3a", 0, 0, 0], ["Sb", "3b", 0, 0, 0.5], ["F", "18f", 0.0484, 0.2121, 0.6344]], "relaxed_in": "r²SCAN", "starting_structure": "a guess, made by putting other elements into another crystal's structure, with its cell estimated from like compounds, by learned potentials and a fit to DFT's volumes"}, "values": {"refractive_index_at_long_wavelengths": 1.46, "electronic_permittivity": 2.12, "refractive_index_at_589_nm": 1.46, "refractive_index_at_589_nm_by_polarisation": {"across c": 1.46, "along c": 1.47}, "birefringence_at_long_wavelengths": 0.008, "birefringence_at_589_nm": 0.008, "abbe_number": 83, "onset_of_direct_absorption_at_1_per_μm_eV": 7.53, "onset_above_band_gap_eV": 0.24, "onset_of_direct_absorption_at_10_per_μm_eV": 8.12, "direct_absorption_at_589_nm_per_μm": 0, "efficiency_of_an_ideal_solar_cell_0.5_μm_thick_by_direct_absorption_percent": 0.0}, "ground_state": {"method": "r²SCAN", "program": "dft", "energy_above_hull_meV_per_atom": 0, "magnetic_order": "none"}, "notes_on_the_results": {"notes": ["Every transition is moved up by 1.47 eV, which without the coupling would make the least direct gap 7.86 eV, as in HSE06. The coupling narrows r²SCAN's least direct gap by 0.32 eV, to 6.07 eV, which the shift makes 7.53 eV. It narrows r²SCAN's band gap by 0.31 eV, and the same change turns the 7.60 eV in HSE06 into 7.30 eV.", "Some polarisation reaches 1 per μm at 7.53 eV, and at 7.68 eV all of them do, a spread of 0.15 eV. By axis, it is first reached at 7.53 eV across c and 7.68 eV along c.", "Up to 15 eV, the mean ε₂, smoothed by 0.1 eV, has 5 peaks, of which the lowest in energy and the most prominent are 1.0 at 8.5 eV, 1.1 at 9.3 eV, 3.3 at 11.9 eV and 2.2 at 12.8 eV.", "Without the coupling, by the same functional and shift, absorption would reach 1 per μm at 8.00 eV, which is 0.40 eV above its band gap of 7.60 eV; the spread between polarisations would be 0.25 eV; the index at 589 nm would be 1.46; the Abbe number would be 87.0; a film's efficiency would be 0.0%.", "HSE06's own gap with the coupling is 7.00 eV, where this spectrum takes 7.30."]}, "run_times": {"this_property": ["r²SCAN single point (8 atoms, 81 k-points): 3 s on 4 vCPUs (AMD EPYC).", "HSE06 single point with band energies (8 atoms, 54 k-points, bands at 2 k-points): 11 s on 16 vCPUs (AMD EPYC).", "r²SCAN+SOC single point with band energies (8 atoms, 81 k-points, with a search for the band edges over many further k-points): 53 s on 16 vCPUs (AMD EPYC).", "r²SCAN+SOC single point with independent-particle optics (8 atoms, 81 k-points, 5,184-point k-mesh for the optics, 66 empty bands): 34 min on 16 vCPUs (Intel Xeon).", "r²SCAN single point with independent-particle optics (8 atoms, 81 k-points, 5,184-point k-mesh for the optics, 33 empty bands): 1.9 min on 16 vCPUs (Intel Xeon).", "r²SCAN single point with independent-particle optics (8 atoms, 128 k-points, 33 empty bands, k·p interpolation between the k-points): 3.4 min on 4 vCPUs (AMD EPYC).", "Together these used 10 vCPU-hours."]}}